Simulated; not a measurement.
{"formula": "Sc4MnPt5", "space_group": "P4/mmm", "property": "orbital make-up of the electronic states", "method": {"name": "r²SCAN, with Löwdin's projections of the states", "program": "our DFT code", "known_error": "In our tests on 61 crystals, our DFT code and VASP agreed within 0.05 eV on a centre and 1 point on a share nine times in ten, but another choice of orbitals often changes a share by 10 to 60% of itself, and typically moves a centre by 0.1 eV, or by 0.3 for an early metal's d and 0.7 for a metal's p."}, "notes": ["Our DFT code projects the states on free atoms' orbitals, made orthogonal by Löwdin's method, and our own script averages over energy, so counts and shares are approximate.", "A shell's centre is the mean energy of the middle 80% of its filled states, over all its element's atoms, and its marks are the means around their 10% and 90% points. Its count includes its share of the bonds, so a formally empty shell has one too.", "Energies are from the Fermi level, and states are counted down to −12 eV, or −17 for Sc 3d. A shell may have gaps between its marks, so its centre is a mean and needn't be a level. Weight in a distant band can pull a mark far out, and the centre too.", "Densities of states are of both spins, and are converged to about 5%, except beside narrow peaks and in dips. Those at the Fermi level are averaged over about 0.1 eV, so beside a steep edge they take in its tail.", "The rest of the states lies in shells that aren't named, such as most elements' outer s, or in no orbital, as between the atoms. Most metals' empty p shells aren't projected on, so their neighbours' counts and shares take in part of that weight.", "The d shell of Sc is wide enough to take in part of the neighbours' states, so its weight in the filled states and at the Fermi level can be too high.", "These states are calculated without spin–orbit coupling, which would split Pt 5d.", "The remaining notes are on the crystal's structure and ground state.", "r²SCAN can give a metal moments that are too large, or that the real one lacks, and can choose the wrong order."], "caution": "The crystal's structure or ground state is in some doubt; see the notes after the results.", "values": {"filled_shells": {"Sc 3d": {"electrons_per_atom": 1.8, "centre_eV": -3.08, "lower_mark_eV": -5.3, "upper_mark_eV": -0.4}, "Mn 3d": {"electrons_per_atom": 5.4, "centre_eV": -3.36, "lower_mark_eV": -5.3, "upper_mark_eV": -1.7}, "Pt 5d": {"electrons_per_atom": 9.0, "centre_eV": -3.74, "lower_mark_eV": -5.1, "upper_mark_eV": -2.1}}, "states_at_the_fermi_level_per_eV_per_atom": 0.46, "mean_states_per_eV_per_atom_in_ranges_from_the_fermi_level": {"−1.5 to 0 eV": 0.42, "−0.3 to 0 eV": 0.49, "0 to 0.3 eV": 0.46, "0 to 1.5 eV": 0.86}, "shares_at_the_fermi_level_percent": {"Sc 3d": 39, "Pt 5d": 24, "Mn 3d": 4, "the rest": 33}, "states_at_the_fermi_level_per_eV_per_atom_of_its_element": {"Sc 3d": 0.45, "Mn 3d": 0.19, "Pt 5d": 0.22}}, "structure": {"cell": {"a": 3.272, "c": 16.05}, "sites": [["Sc", "2g", 0, 0, 0.1903], ["Sc", "2g", 0, 0, 0.3964], ["Mn", "1a", 0, 0, 0], ["Pt", "1d", 0.5, 0.5, 0.5], ["Pt", "2h", 0.5, 0.5, 0.0925], ["Pt", "2h", 0.5, 0.5, 0.2929]], "relaxed_in": "r²SCAN", "starting_structure": "a calculated one from the Alexandria database"}, "ground_state": {"method": "r²SCAN", "program": "our DFT code", "energy_above_hull_meV_per_atom": 26, "magnetic_order": "ferromagnetic", "kind_of_order_is_decided_in_this_method": false}, "notes_on_the_results": {"notes": ["Within 1.5 eV of the Fermi level the density of states, per eV and atom and averaged over about 0.1 eV, is highest (1.56) at +1.45 eV. Within 1.5 eV of the Fermi level it is lowest (0.31) at −1.05 eV.", "The remaining notes are on the crystal's structure and ground state.", "The magnetic order is undecided, since the lowest states are too close to rank with confidence."]}, "run_times": {"this_property": ["Our DFT code, r²SCAN single point with density of states (10 atoms, 363 k-points, 1,600-point k-mesh for the density of states, spin-polarised): 37 s on 16 vCPUs (AMD EPYC)."]}}